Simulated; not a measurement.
{"formula": "Tl3InF6", "space_group": "Fm-3m", "property": "phonon spectrum", "method": {"name": "harmonic phonons by finite displacements in r²SCAN", "program": "Our DFT code for the forces and phonopy 4.13 for the interpolation, with our own scripts for the force constants and sums", "known_error": "In our tests of r²SCAN, 11 of 136 crystals with a measured structure had an imaginary mode, and in 7 crystals whose lowest mode was at 20i to 73i cm⁻¹, VASP's lay within 9 cm⁻¹ of it."}, "notes": ["The force constants are from frozen waves at 8 distinct wavevectors, on a superlattice that is at least 26 Å across.", "The LO–TO splitting is from Born charges and ε∞ found by perturbation theory in our DFT code with r²SCAN.", "The zone's boundary is listed only where a wave doubles the cell.", "The dispersion's lines are in the reciprocal axes of the conventional cell, and run from Γ up to the wave that doubles the primitive cell. A point with * is interpolated, which is least sure for the lowest branches, and can make a real mode imaginary. At ζ = 0 the longitudinal modes have their shift for that direction.", "A negative frequency is an imaginary one.", "The vibrations are calculated without spin–orbit coupling, which can shift them with such heavy atoms.", "The remaining notes are on the crystal's structure and ground state.", "Without spin–orbit coupling, the gap in r²SCAN of a halide of Tl or Pb is typically about 10% too narrow.", "With spin–orbit coupling a gap in r²SCAN is usually too narrow, so it needn't be nearer the real one than the gap without."], "caution": "Some of these results are doubtful; see the notes after them.", "values": {"has_imaginary_modes": true, "most_imaginary_frequency_cm-1": -103, "most_imaginary_at": "L", "highest_frequency_cm-1": 515, "optical_frequencies_at_gamma_cm-1": [-103, -103, -103, -55, -55, -55, -33, -33, -33, 50, 50, 50, 69, 69, 69, 151, 151, 151, 173, 173, 173, 398, 398, 443, 443, 443, 515], "frequencies_at_zone_boundary_cm-1": {"L": [-103, -103, -99, -50, -50, -25, -25, -7, 16, 38, 38, 43, 69, 69, 72, 72, 75, 93, 148, 148, 174, 175, 175, 207, 364, 364, 464, 464, 502, 504], "X": [-101, -93, -93, -64, -64, -27, -19, -16, -16, 16, 16, 44, 57, 57, 65, 70, 70, 76, 147, 147, 179, 179, 188, 215, 397, 437, 443, 443, 444, 511]}, "dispersion_cm-1": {"(ζ, 0, 0)": {"ζ = 0": [-103, -103, -103, -55, -55, -33, -33, -33, 0, 0, 0, 44, 50, 50, 50, 69, 69, 117, 151, 151, 151, 173, 173, 193, 398, 398, 443, 443, 491, 515], "ζ = 1/2": [-102, -100, -100, -56, -56, -31, -31, -25, 16, 16, 36, 57, 57, 58, 67, 70, 70, 85, 147, 147, 170, 177, 177, 203, 392, 397, 443, 443, 491, 511], "ζ = 1": [-101, -93, -93, -64, -64, -27, -19, -16, -16, 16, 16, 44, 57, 57, 65, 70, 70, 76, 147, 147, 179, 179, 188, 215, 397, 437, 443, 443, 444, 511]}, "(ζ, ζ, 0)": {"ζ = 0": [-103, -103, -103, -55, -55, -33, -33, -33, 0, 0, 0, 44, 50, 50, 50, 69, 69, 117, 151, 151, 151, 173, 173, 193, 398, 398, 443, 443, 491, 515], "ζ = 1/4*": [-103, -102, -102, -52, -51, -36, -36, -28, 15, 26, 26, 50, 51, 55, 60, 70, 70, 108, 151, 151, 156, 173, 177, 197, 379, 395, 443, 455, 494, 513], "ζ = 1/2": [-102, -101, -98, -48, -46, -35, -32, -18, 10, 20, 39, 53, 63, 66, 69, 72, 73, 83, 149, 155, 158, 174, 193, 202, 364, 396, 443, 464, 494, 507], "ζ = 1": [-101, -93, -93, -64, -64, -27, -19, -16, -16, 16, 16, 44, 57, 57, 65, 70, 70, 76, 147, 147, 179, 179, 188, 215, 397, 437, 443, 443, 444, 511]}, "(ζ, ζ, ζ)": {"ζ = 0": [-103, -103, -103, -55, -55, -33, -33, -33, 0, 0, 0, 44, 50, 50, 50, 69, 69, 117, 151, 151, 151, 173, 173, 193, 398, 398, 443, 443, 491, 515], "ζ = 1/4": [-103, -103, -101, -51, -51, -33, -33, -28, 26, 26, 28, 47, 52, 61, 61, 70, 70, 108, 149, 149, 164, 174, 174, 200, 379, 379, 456, 456, 494, 512], "ζ = 1/2": [-103, -103, -99, -50, -50, -25, -25, -7, 16, 38, 38, 43, 69, 69, 72, 72, 75, 93, 148, 148, 174, 175, 175, 207, 364, 364, 464, 464, 502, 504]}}, "density_of_states": {"bin_width_cm-1": 40, "percent_of_modes": [9, 21, 2, 7, 10, 3, 0, 0, 0, 6, 1, 7, 6], "percent_imaginary": 27.6}, "mean_frequency_cm-1": null, "zero_point_energy_meV_per_atom": null, "vibrational_entropy_J_per_K_mol_atoms": null, "isochoric_heat_capacity_J_per_K_mol_atoms": null}, "structure": {"cell": {"a": 9.303}, "sites": [["Tl", "4a", 0, 0, 0], ["Tl", "8c", 0.25, 0.25, 0.25], ["In", "4b", 0.5, 0.5, 0.5], ["F", "24e", 0.2776, 0, 0]], "relaxed_in": "r²SCAN", "starting_structure": "a calculated one from the Materials Cloud three-dimensional crystals database, as copied in the data set Massive Atomic Diversity"}, "ground_state": {"method": "r²SCAN", "program": "our DFT code", "energy_above_hull_meV_per_atom": 54, "magnetic_order": "none"}, "notes_on_the_results": {"notes": ["There are imaginary modes at 8 of the 8 wavevectors that were calculated. The lowest calculated mode is 103i cm⁻¹ at L. It has 98% of its kinetic energy on F. F moves furthest. So the crystal would distort at 0 K, unless zero-point motion prevents it. Heat can make such a structure stable, which harmonic phonons can't show.", "The optical frequencies at Γ are without the shift of the longitudinal modes, which takes none above the highest.", "The sums over the modes don't count as values, since they need every mode to be real. With every imaginary mode, which is 27.6% of all, taken as a real one of the same size, the sums over the zone give a mean frequency of 157 cm⁻¹, a zero-point energy of 29.3 meV per atom, and at 298 K an entropy of 44.9 and a heat capacity of 23.0 J/(K·mol of atoms). The lowest gap in the spectrum runs from 117 to 147 cm⁻¹.", "The remaining notes are on the crystal's structure and ground state.", "Another structure of this formula, one from Alexandria in space group P2_1/c, lies 54 meV per atom below the crystal."]}, "run_times": {"this_property": ["Our DFT code, r²SCAN single point, 13 runs: from 6 s (10 atoms, 4×4×4 k-mesh) to 32 s (20 atoms, 32 k-points) on 4 vCPUs (AMD EPYC), summing to 4.8 min.", "Our DFT code, r²SCAN single point, 27 runs (40 atoms, 16 k-points): 11 to 22 s each on 16 vCPUs (AMD EPYC), summing to 7.5 min.", "Our DFT code, r²SCAN DFPT permittivity and Born charges with their ground state (10 atoms, 4×4×4 k-mesh, further k-points of its own for the field's response): 23 s on 4 vCPUs (AMD EPYC).", "phonopy, phonon spectrum and thermal properties from given force constants (10 atoms): 2 s on 4 vCPUs (AMD EPYC).", "phonopy, phonon density of states from given force constants (10 atoms): 4 s on 4 vCPUs (AMD EPYC).", "phonopy, phonon dispersion from given force constants (10 atoms): 3 s on 4 vCPUs (AMD EPYC).", "Together these used 2.4 vCPU-hours."]}}